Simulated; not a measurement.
{"formula": "Rb2TcI4Br2", "space_group": "I4/mmm", "property": "effective masses", "method": {"name": "r²SCAN+rVV10 without spin–orbit coupling or phonons, as the bare bands' conductivity masses, averaged over each edge's carriers at 300 K", "program": "The DFT code and BoltzTraP2 26.3.1", "known_error": "We have no test on magnets, whose masses depend strongly on the functional."}, "notes": ["A carrier's mass is the harmonic mean over directions.", "The distance to the next band is the least at one k-point, among the states within 0.1 eV of the edge.", "The masses are averaged over magnetic domains.", "Spin–orbit coupling on its heavy atoms can change the masses markedly.", "The moments are held in their order, which a real crystal may have lost at 300 K. Another order, even of nearly the same energy, can halve or double a heavy mass.", "The remaining notes are on the crystal's structure and ground state.", "Without a U, the gap in r²SCAN+rVV10 of a compound with moments on an open d shell can be several times too narrow.", "With spin–orbit coupling a gap in r²SCAN+rVV10 is usually too narrow, so it needn't be nearer the real one than the gap without.", "r²SCAN+rVV10 can choose the wrong magnetic order, or give one to a crystal that really has none."], "structure": {"cell": {"a": 7.909, "c": 10.614}, "sites": [["Rb", "4d", 0, 0.5, 0.25], ["Tc", "2a", 0, 0, 0], ["I", "8h", 0.2452, 0.2452, 0], ["Br", "4e", 0, 0, 0.2367]], "relaxed_in": "r²SCAN+rVV10", "starting_structure": "a calculated one, made by putting other elements into a structure from the Materials Project or the Crystallography Open Database and relaxing it with the learned potential PET-OMat"}, "values": {"electron_mass_mₑ": 2.5, "electron_masses_by_direction_mₑ": {"in the ab plane": 2.4, "along c": 2.5}, "electron_density_of_states_mass_mₑ": 3.8, "effective_density_of_conduction_states_at_300_K_per_cm3": 1.9e+20, "distance_to_the_next_conduction_band_of_its_spin_eV": 0.0, "hole_mass_mₑ": 0.82, "hole_masses_by_direction_mₑ": {"in the ab plane": 0.55, "along c": 27}, "hole_density_of_states_mass_mₑ": 1.6, "effective_density_of_valence_states_at_300_K_per_cm3": 5.1e+19, "distance_to_the_next_valence_band_of_its_spin_eV": 0.24}, "ground_state": {"method": "r²SCAN+rVV10", "program": "dft", "energy_above_hull_meV_per_atom": 7, "magnetic_order": "antiferromagnetic"}, "notes_on_the_results": {"notes": ["The magnetic cell is twice as large as the crystal's primitive cell. That folds the bands, so the next band can be the same one, brought from another wavevector."]}, "run_times": {"this_property": ["r²SCAN+rVV10 single point with band energies, 6 runs (18 atoms, 64 k-points, spin-polarised): from 22 s (bands at 24 k-points) to 3.6 min (bands at 320 k-points) on 16 vCPUs, summing to 11 min.", "BoltzTraP2, band interpolation and Boltzmann transport (18 atoms, 20 bands, 391 irreducible k-points): 5 s on 4 vCPUs (AMD EPYC).", "Together these used 2.9 vCPU-hours."]}}